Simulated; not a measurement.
{"series": "MoCp(CO)2(NO)* → Mo(cyclo[CCHCHCHCH])(CO)2(NO)* + H* (Cp is cyclopentadienyl, C5H5), on the clean faces of conductors", "what_changes": "the face", "about": "These values are gathered from the members' own records, and the series may have further members that aren't given here. A pair of members is compared in the methods that have both. The methods disagree on it if two put it in opposite orders, each by more than any stated margin, and it's otherwise too close to tell if one is within that margin. Signs are counted likewise. A percentage is null where the mean size is within the margin. Agreement between methods doesn't show that they're right.", "quantities": [{"quantity": "the reaction's energy, in eV", "methods_and_checks": ["Plane-wave PAW DFT. rev-vdW-DF2 made the structures and vibrations, from starts that learned potentials proposed, and r²SCAN+rVV10, optB88-vdW and RPBE are single points on those structures. optB88-vdW is close kin to rev-vdW-DF2, so their agreement shows little, and RPBE has no dispersion, so it binds large fragments too weakly. A star marks what is adsorbed. Each fragment is alone in its cell on a clean face, where a film that grows is crowded and rough. Energies are electronic, with no zero-point energy unless they say so. Against 9 binding energies of H, O and small molecules on Ru, Rh and Ir, derived from measurements, the mean absolute error was 0.33 eV (29% of the mean size) in rev-vdW-DF2, 0.49 (43%) in r²SCAN+rVV10, 0.33 (29%) in optB88-vdW and 0.29 (25%) in RPBE. In rev-vdW-DF2, all of them were too strong. RPBE's error is mostly that of NH₃ and two alkanes, which it binds too weakly or not at all. In rev-vdW-DF2, 7 differences between them of over 0.2 eV (0.61 on average) were 25% off, and 100% had the right sign. So rev-vdW-DF2 missed our pass mark (0.2 eV and 25%, with differences under 50% off and 85% right in sign). Trends between faces are barely tested. No measured case had a halogen, a precursor or a large ligand, or was on Mo or a compound. In all 26 whole reactions that were checked against tabulated enthalpies (of metal halides, carbonyls and RuO₄), all four methods put the way from the gaseous precursor to the film too far uphill, by a mean 1.6 to 1.9 eV a molecule (47% to 57% of the mean size). Their spread doesn't show this error, and how it's shared among the steps is unknown."], "members": [{"member": "Mo(110)", "note": "Mo(cyclo[CCHCHCHCH])(CO)2(NO)* has a ligand that touches its Mo only by another atom than the usual N, which is 3.19 Å away. Mo(cyclo[CCHCHCHCH])(CO)2(NO)* has a ring that lies on the slab, and holds its Mo by only one carbon, so it's well on the way to splitting.", "rev-vdW-DF2": -0.24, "r²SCAN+rVV10": -0.36, "optB88-vdW": -0.1, "RPBE": 0.39}, {"member": "Mo(111)", "note": "MoCp(CO)2(NO)* has a ring that lies on the slab, and holds its Mo by only one carbon, so it's well on the way to splitting.", "rev-vdW-DF2": 0.32, "r²SCAN+rVV10": 0.39, "optB88-vdW": 0.35, "RPBE": 0.28}, {"member": "Mo(321)", "note": "Mo(cyclo[CCHCHCHCH])(CO)2(NO)* has a ring that lies on the slab, and holds its Mo by only one carbon, so it's well on the way to splitting.", "rev-vdW-DF2": -0.55, "r²SCAN+rVV10": -0.69, "optB88-vdW": -0.39, "RPBE": -0.39}], "agreement": {"margin": 0.05, "all methods but RPBE": {"on_each_member's_sign": {"agree": 3, "disagree": 0}, "on_each_pair's_order": {"agree": 3, "disagree": 0}}, "all methods": {"on_each_member's_sign": {"agree": 2, "disagree": 1}, "on_each_pair's_order": {"agree": 2, "disagree": 1}}, "r²SCAN+rVV10 against rev-vdW-DF2": {"on_each_member's_sign": {"agree": 3, "disagree": 0}, "on_each_pair's_order": {"agree": 3, "disagree": 0}, "mean_difference": -0.0633, "mean_absolute_difference_as_percent_of_the_mean_size": 29.7, "mean_absolute_difference_in_changes_between_members_as_percent_of_their_mean_size": 24.1}, "optB88-vdW against rev-vdW-DF2": {"on_each_member's_sign": {"agree": 3, "disagree": 0}, "on_each_pair's_order": {"agree": 3, "disagree": 0}, "mean_difference": 0.11, "mean_absolute_difference_as_percent_of_the_mean_size": 29.7, "mean_absolute_difference_in_changes_between_members_as_percent_of_their_mean_size": 14.9}, "RPBE against rev-vdW-DF2": {"on_each_member's_sign": {"agree": 2, "disagree": 1}, "on_each_pair's_order": {"agree": 2, "disagree": 1}, "mean_difference": 0.25, "mean_absolute_difference_as_percent_of_the_mean_size": 74.8, "mean_absolute_difference_in_changes_between_members_as_percent_of_their_mean_size": 77.0}}}, {"quantity": "the barrier, as the rise from the reactants to the highest of them, the top and the products, in eV", "methods_and_checks": ["Plane-wave PAW DFT. rev-vdW-DF2 made the structures and vibrations, from starts that learned potentials proposed, and r²SCAN+rVV10, optB88-vdW and RPBE are single points on those structures. optB88-vdW is close kin to rev-vdW-DF2, so their agreement shows little, and RPBE has no dispersion, so it binds large fragments too weakly. A star marks what is adsorbed. Each fragment is alone in its cell on a clean face, where a film that grows is crowded and rough. Energies are electronic, with no zero-point energy unless they say so. Against 15 barriers of small molecules on Ru, Rh, Ir and NiAl, derived from measurements (three are those of functionals that match molecular beams, one of them RPBE), the mean absolute error was 0.41 eV (46% of the mean size) in rev-vdW-DF2, 0.50 (55%) in r²SCAN+rVV10, 0.35 (39%) in optB88-vdW and 0.16 (18%) in RPBE. On average rev-vdW-DF2 put the 7 from the gas 0.56 eV (77%) too low, the 5 splittings on the surface 0.29 eV (31%) too low and the 3 recombinations 0.28 eV (22%) too high. In rev-vdW-DF2, 29 differences between them of over 0.2 eV (0.87 on average) were 58% off, and 86% had the right sign. So rev-vdW-DF2 missed our pass mark (0.2 eV and 25%, with differences under 50% off and 85% right in sign). RPBE met it. Trends between faces are barely tested. No measured case had a halogen, a precursor or a large ligand, or was on Mo or a silicide. In all 26 whole reactions that were checked against tabulated enthalpies (of metal halides, carbonyls and RuO₄), all four methods put the way from the gaseous precursor to the film too far uphill, by a mean 1.6 to 1.9 eV a molecule (47% to 57% of the mean size). Their spread doesn't show this error, and how it's shared among the steps is unknown."], "members": [{"member": "Mo(110)", "note": "Mo(cyclo[CCHCHCHCH])(CO)2(NO)* has a ligand that touches its Mo only by another atom than the usual N, which is 3.19 Å away. Mo(cyclo[CCHCHCHCH])(CO)2(NO)* has a ring that lies on the slab, and holds its Mo by only one carbon, so it's well on the way to splitting. On PET-MAD the molecule broke as it landed in 39 of 112 tries, so it probably also has a faster way to split than this one.", "rev-vdW-DF2": 2.0, "r²SCAN+rVV10": 2.06, "optB88-vdW": 2.04, "RPBE": 2.31}, {"member": "Mo(111)", "note": "MoCp(CO)2(NO)* has a ring that lies on the slab, and holds its Mo by only one carbon, so it's well on the way to splitting. On PET-MAD the molecule broke as it landed in 14 of 112 tries, so it probably also has a faster way to split than this one.", "rev-vdW-DF2": 1.01, "r²SCAN+rVV10": 1.12, "optB88-vdW": 1.03, "RPBE": 0.99}, {"member": "Mo(321)", "note": "Mo(cyclo[CCHCHCHCH])(CO)2(NO)* has a ring that lies on the slab, and holds its Mo by only one carbon, so it's well on the way to splitting. On PET-MAD the molecule broke as it landed in 11 of 64 tries, so it probably also has a faster way to split than this one.", "rev-vdW-DF2": 1.18, "r²SCAN+rVV10": 1.33, "optB88-vdW": 1.32, "RPBE": 1.38}], "agreement": {"margin": 0.05, "all methods but RPBE": {"on_each_member's_sign": {"agree": 3, "disagree": 0}, "on_each_pair's_order": {"agree": 3, "disagree": 0}}, "all methods": {"on_each_member's_sign": {"agree": 3, "disagree": 0}, "on_each_pair's_order": {"agree": 3, "disagree": 0}}, "r²SCAN+rVV10 against rev-vdW-DF2": {"on_each_member's_sign": {"agree": 3, "disagree": 0}, "on_each_pair's_order": {"agree": 3, "disagree": 0}, "mean_difference": 0.107, "mean_absolute_difference_as_percent_of_the_mean_size": 7.6, "mean_absolute_difference_in_changes_between_members_as_percent_of_their_mean_size": 9.1}, "optB88-vdW against rev-vdW-DF2": {"on_each_member's_sign": {"agree": 3, "disagree": 0}, "on_each_pair's_order": {"agree": 3, "disagree": 0}, "mean_difference": 0.0667, "mean_absolute_difference_as_percent_of_the_mean_size": 4.8, "mean_absolute_difference_in_changes_between_members_as_percent_of_their_mean_size": 12.1}, "RPBE against rev-vdW-DF2": {"on_each_member's_sign": {"agree": 3, "disagree": 0}, "on_each_pair's_order": {"agree": 3, "disagree": 0}, "mean_difference": 0.163, "mean_absolute_difference_as_percent_of_the_mean_size": 12.6, "mean_absolute_difference_in_changes_between_members_as_percent_of_their_mean_size": 33.3}}}]}